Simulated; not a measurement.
{"formula": "MgSiN2", "space_group": "Pna2_1", "property": "point defect", "of": {"defect": "Li on Mg's site"}, "method": {"name": "r²SCAN supercell at one k-point, searched from several starting structures in PBEsol, corrected for its size, and set against HSE06's band edges", "program": "VASP 6.6.1, with our DFT code for the band edges and the permittivity, and pydefect 0.10.1 for the correction", "known_error": "Twenty-four acceptors' levels were 0.26 eV from measured ones on average, and mostly too deep, and localised holes were up to 0.8 eV too deep; formation energies were 0.5 eV off for Schottky and Frenkel pairs, nearly all in halides, and a like calculation of neutral oxygen vacancies was 0.8 eV off."}, "notes": ["Charges from +3 to −1 were calculated, in a supercell of 64 atoms whose images lie 9.7 Å apart. There, at one mean-value k-point, away from Γ, VASP relaxed 15 defect structures with PBEsol, and then, with r²SCAN, the best at each charge that the defect held. A relaxation stops, often at its first step in the second functional, once it is predicted to gain under 4 meV more in the first or 8 meV in the second, and that gain is counted. One that runs out of steps may have up to 50 meV left. The size correction (after Kumagai and Oba) uses a static permittivity of 7.5 to 9.3 by axis.", "The remaining notes are on the crystal's structure and ground state.", "The gap in r²SCAN is typically 20 to 30% too narrow, by our tests."], "caution": "Some of these results are doubtful; see the notes after them.", "values": {"host_band_gap_eV": 5.53, "stable_charges": [0, -1], "further_charges_may_be_stable": true, "transition_levels": [{"charges": "0/-1", "above_valence_band_eV": 1.06, "below_conduction_band_eV": 4.47, "kind": "hole localised at the defect"}], "formation_energy_with_fermi_level_at_valence_band_top_eV": {"0": 1.96, "-1": 3.01}, "formation_energy_with_fermi_level_in_mid_gap_eV": 0.25, "growth_for_these_energies": {"favours_the_defect": "most", "chemical_potentials_from_elements_at_0_K_eV": {"Li": -0.74, "Mg": -1.36}, "in_equilibrium_with": ["N₂ gas at 1000 K and 1 bar", "solid Li₂SiN₂ from our own calculations", "solid LiSi₂N₃ from the Materials Project"]}, "unpaired_electrons": {"0": 1, "-1": 0}, "capture_of_a_carrier": {"charge_before": 0, "captures": "electron", "zero_phonon_line_eV": 4.48, "relaxation_energy_eV": 0.81, "mean_phonon_energy_meV": 81, "huang_rhys_factor": 10.1, "classical_barrier_to_nonradiative_capture_eV": 4.12, "emission_peak_if_radiative_eV": 3.66, "emission_width_at_300_K_eV": 0.63}}, "structure": {"cell": {"a": 5.271, "b": 6.454, "c": 4.985}, "sites": [["Mg", "4a", 0.0846, 0.1228, 0], ["Si", "4a", 0.0701, 0.6255, 0.0124], ["N", "4a", 0.0484, 0.5953, 0.3594], ["N", "4a", 0.1094, 0.1557, 0.423]], "relaxed_in": "r²SCAN", "starting_structure": "a calculated one from the Materials Project"}, "ground_state": {"method": "r²SCAN", "program": "our DFT code", "energy_above_hull_meV_per_atom": 0, "magnetic_order": "none"}, "notes_on_the_results": {"notes": ["Aligned by the mean electrostatic potential, HSE06's valence-band top lies 0.67 eV below r²SCAN's, and its conduction-band bottom 0.09 eV above r²SCAN's, whose gap is 4.78 eV with the supercell's settings. Unless it is said below, a deep level stays put while those edges move, so its depth changes by that edge's shift.", "At the level (0/−1) the hole is localised on a single N (one with 1 Li, 1 Mg and 2 Si neighbours). Its energy is taken from the orbital that it empties, in the distorted cell with that orbital filled, since r²SCAN would spread it out, and moves with the valence-band top from r²SCAN to HSE06. It isn't known whether the defect can turn positive, since no starting structure put a second hole into the first one's distortion.", "At a charge of −1, it has 4 N at 2.06 to 2.15 Å, where Mg had 4 N at 2.07 to 2.12 Å. At a charge of 0 the defect has the localised hole. 60% of its orbital is on one N, with 21% in all on two more N nearby. The first N's 2 bonds to Si, of 1.73 Å, lengthen by 0.05 Å, its bond to Mg, of 2.07 Å, lengthens by 0.05 Å, and its bond to Li, of 2.14 Å, lengthens by 0.40 Å. The N moves 0.19 Å relative to those neighbours.", "At a charge of 0 the defect can capture an electron from the conduction-band bottom, which frees 4.48 eV. The atoms then move, by 1.2 amu^½ Å in mass-weighted distance, and give 0.81 eV to phonons, so the emission peaks at 3.66 eV. Of that relaxation, 0.25 eV is the correction for the cell's size, mostly for the ions' polarisation beyond it. The motion and its forces are only those within the cell. By the forces that set off that motion, the phonons' mean energy is 81 meV, and so the Huang–Rhys factor is 10. That makes the band 0.60 eV wide at half its height in the cold, and 0.63 eV at 300 K. The two states' parabolas cross 4.1 eV up, which is the classical barrier to capture without light. Any error in HSE06's gap passes into these energies. Stiff modes rule the phonons' mean energy, so the Huang–Rhys factor is a lower bound. In our tests in GaN, this method's emission peaks were 0.15 to 0.9 eV too low.", "N₂ is taken as no richer than at 1000 K and 1 bar, and all else is at 0 K. With the Fermi level less than 2.52 eV below the conduction-band bottom its energy is below zero, so it would form until it had pushed the Fermi level back.", "Only the nearest neighbours are listed, so longer bonds may be left out. HSE06 often makes so wide a gap too narrow, by a few tenths of an eV or, in the widest, by over 2 eV, so levels may lie further from one edge or both than is given, and one just inside the true gap may be missed. The edges' error also passes into the formation energies of charged states, and of those with a shallow or localised carrier.", "The remaining notes are on the crystal's structure and ground state.", "Learned potentials relaxed some other structures of this formula and put them higher, and DFT didn't calculate them, so one may still be lower."]}, "run_times": {"this_property": ["Our DFT code, r²SCAN single point (16 atoms, 72 k-points): 8 s on 4 vCPUs (Intel Xeon).", "Our DFT code, HSE06 single point with band energies (16 atoms, 36 k-points, bands at 1 k-point): 19 s on 16 vCPUs (AMD EPYC).", "Our DFT code, r²SCAN single point with band energies (16 atoms, 108 k-points, bands at 4 k-points): 9 s on 4 vCPUs (AMD EPYC).", "Our DFT code, r²SCAN DFPT Γ-point phonons, permittivity and Born charges with their ground state (16 atoms, 72 k-points, 288-point k-mesh for the field's response in a reduced basis): 4.5 min on 16 vCPUs (AMD EPYC).", "pydefect, finite-size charge corrections, 23 runs: 2 to 3 s each on 4 vCPUs, summing to 48 s.", "Its runs, timed or not, include those on the perfect crystal, and any on an element, but not those behind its hull of competing phases."]}}